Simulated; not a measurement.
{"formula": "Nb5Ir4Pt", "space_group": "P4/mmm", "property": "electric field gradients and quadrupole couplings", "method": {"name": "r²SCAN", "program": "dft", "known_error": "These runs use's own PAW data, which differ from the ground state's."}, "notes": ["The gradients are for atoms at rest. Vzz is the tensor's principal value of largest size. A coupling is the size of eQVzz/h, for the isotope's tabulated quadrupole moment Q (Stone, IAEA, INDC(NDS)-0833, 2021). A site's number counts its element's sites in the structure's order.", "Spin–orbit coupling is left out, which can move the gradients at and beside Ir and Pt. In our tests it moved some heavy elements' by next to nothing, and Bi's in Bi₂Se₃ by over half.", "We haven't compared a gradient at Pt with measurement, so the known error doesn't cover it."], "caution": "Some of these results are doubtful; see the notes after them.", "structure": {"cell": {"a": 2.85, "c": 19.598}, "sites": [["Nb", "1a", 0, 0, 0], ["Nb", "2g", 0, 0, 0.1982], ["Nb", "2g", 0, 0, 0.3954], ["Ir", "2h", 0.5, 0.5, 0.0986], ["Ir", "2h", 0.5, 0.5, 0.2978], ["Pt", "1d", 0.5, 0.5, 0.5]], "relaxed_in": "r²SCAN", "starting_structure": "a calculated one from the Alexandria database"}, "values": {"sites": {"Nb1": {"Vzz_1e21_V_per_m2": -1.08, "asymmetry": 0.0, "isotope": "93Nb", "quadrupole_coupling_size_MHz": 8.38, "highest_NQR_line_MHz": 1.4}, "Nb2": {"Vzz_1e21_V_per_m2": -1.31, "asymmetry": 0.0, "isotope": "93Nb", "quadrupole_coupling_size_MHz": 10.2, "highest_NQR_line_MHz": 1.69}, "Nb3": {"Vzz_1e21_V_per_m2": 0.05, "asymmetry": 0.0, "isotope": "93Nb", "quadrupole_coupling_size_MHz": 0.377, "highest_NQR_line_MHz": 0.063}, "Ir1": {"Vzz_1e21_V_per_m2": 8.64, "asymmetry": 0.0, "Vzz_axis": "along c", "isotope": "191Ir", "quadrupole_coupling_size_MHz": 170, "highest_NQR_line_MHz": 85.2}, "Ir2": {"Vzz_1e21_V_per_m2": 4.2, "asymmetry": 0.0, "Vzz_axis": "along c", "isotope": "191Ir", "quadrupole_coupling_size_MHz": 82.8, "highest_NQR_line_MHz": 41.4}, "Pt": {"Vzz_1e21_V_per_m2": -7.67, "asymmetry": 0.0}}}, "ground_state": {"method": "r²SCAN", "program": "dft", "energy_above_hull_meV_per_atom": 0, "magnetic_order": "none"}, "notes_on_the_results": {"notes": ["By Löwdin's projections in the DFT code, Ir1's d orbitals hold 7.92 electrons, and dxy + dx²−y² − (dxz + dyz)/2 − dz² is 0.00, with z along the axis of Vzz; Ir2's d orbitals hold 7.88 electrons, and dxy + dx²−y² − (dxz + dyz)/2 − dz² is +0.02, with z along the axis of Vzz. These counts move charge from anions to cations, so they compare only between sites with like neighbours, and to about 0.03 electron. A positive imbalance makes Vzz more positive, but uneven p orbitals, which aren't counted, often outweigh it.", "The gradient at Pt is what is left of large parts that cancel.", "The gradient at Ir1 and Ir2 is less sure than the known error says.", "At Nb1, Nb2, Nb3 and Pt, a coarser mesh of k-points may change the gradient by up to a quarter, or by 0.04 × 10²¹ V/m² where it is small."]}, "run_times": {"this_property": ["r²SCAN single point with electric field gradients (10 atoms, 2,400 k-points): 2.5 min on 4 vCPUs (Intel Xeon).", "r²SCAN single point with electric field gradients on a coarser k-mesh as a check (10 atoms, 1,156 k-points): 32 s on 4 vCPUs (Intel Xeon).", "r²SCAN single point (10 atoms, 576 k-points): 36 s on 4 vCPUs (AMD EPYC).", "Together these used 15 vCPU-minutes."]}}